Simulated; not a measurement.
{"title": "On fluorinated bixbyite Y₂O₃(111), with 3.1 F per nm², one Y atom takes 1 TMEDA", "sort": "ligand addition", "process": "A model of a step in thermal atomic layer etching. Materials and reagents are varied systematically, so this pair needn't be a known or workable etch.", "surface": "fluorinated bixbyite Y₂O₃(111), with 3.1 F per nm². The reacting atom is one of the top Y atoms, chosen for its bonds to F. It starts with 3 O and 3 F as neighbours, of which no F is terminal.", "notation": "Each energy is that of its equation's right side less the left, so it's negative where energy is released. What isn't in square brackets is a gas. TMEDA is tetramethylethylenediamine.", "series": [{"series": "On fluorides and fluorinated surfaces, a metal atom takes 1 TMEDA", "what_changes": "the surface", "here": "fluorinated bixbyite Y₂O₃(111), with 3.1 F per nm²"}, {"series": "On fluorinated bixbyite Y₂O₃(111), with 3.1 F per nm², one Y atom takes 1 of a neutral base", "what_changes": "the ligand", "here": "TMEDA"}], "method": {"slab": "The slab was cut from the bulk crystal, with 3 trilayers, of which the lowest is held. Some of the top layer's O were each exchanged for two F, at places that were sought with the learned potential PET-MAD and ranked in r²SCAN+rVV10. Its back has the same ending, which is held too. For this record DFT relaxed all but the 43 held atoms of the slab's 126 (Y₄₈O₆₆F₁₂), in a periodic cell of 14.97 by 14.97 Å at 120° (1.94 nm²) that is 27.5 Å high.", "dft": "Plane-wave PAW DFT in our DFT code, with a cutoff of 570 eV (around which the plane waves fade out), the Γ point alone, Gaussian smearing of 0.02 eV and a dipole correction. Each gas is one molecule in a box, at the same cutoff. Structures were converged on r²SCAN+rVV10's own forces, to 0.03 eV/Å unless a doubt says otherwise, by our optimiser, in which a learned potential only chooses the next point. Each energy is then a single point with a search for lower electronic states, magnetic ones included. The values in HSE06-D3(BJ), rev-vdW-DF2, RPBE and ωB97M-V are such single points on r²SCAN+rVV10's structures, and not those methods' own minima or saddles. RPBE has no dispersion term, so can put a state that dispersion binds, as it does a large adsorbed molecule, far too high.", "search": "Each changed surface was searched with the potential PET-MAD-S 1.6, learned from r²SCAN without spin, with D3(BJ) added, in 144 to 528 relaxations from random starts, short hot dynamics, ligands placed anew and hops of anions. Only forms in which every ligand is whole and bonded to the reacting atom, and no other metal atom has moved by over 1.6 Å, were counted. Those counts include a deeper search, from new starts and with more moves of anions, for the surface without its Y atom and 3 F. The vacancy was also searched without the limit on moves, which found nothing over 0.1 eV below the given form. More starts were then made from these states' forms and their relatives' (with other ligands, or more or fewer, on this slab or a like one), and most were first relaxed and ranked with a second learned potential. Such a start led DFT to the given form of [the surface without its Y atom and 3 F]. This record's counts and times leave out that ranking, and the starts that weren't kept. Molecules' shapes and spins were searched with the learned potential OrbMol-v2. DFT relaxed the lowest one or few of each, and its own lowest is given. A lower form may exist."}, "known_errors": ["This sort of step hasn't been checked against measurements on surfaces.", "A search with twice the effort and another seed led DFT to a form of one of the changed surfaces over 0.1 eV lower in 11 of 46 repeated cases (by up to 1.33 eV). Those repeats were made without any deeper search. On halides, slabs with 1.5 to 2.1 times the atoms changed 12 cases' energies by 0.076 eV on average (2.1% of their mean size), and by at most 0.22. VASP, on the same structures and where it found the same total moments, changed 26 cases' energies by 0.035 eV on average (1.3% of their mean size), and by at most 0.18. A finer k-mesh changed 24 cases' energies by 0.007 eV on average (0.2% of their mean size), and by at most 0.08.", "With two or more ligands on the atom, one search alone can miss a far lower form. ", "Molecules and crystals passed our check of the changes between like cases, against measured or tabulated enthalpies, which include the vibrations that these energies lack. r²SCAN+rVV10's mean errors, with their shares of the enthalpies' mean size, were 0.17 eV (5%) for 19 sublimations of halides, 0.10 eV (9%) for 13 gaseous dimers and adducts, 0.31 eV (33%) for 9 gas reactions that each exchange two to four F for Cl (half of it from InF₃ alone) and 0.33 eV (35%) for 4 reactions that form gaseous acetylacetonates. In the first two groups its values mostly lie above the enthalpies. On r²SCAN+rVV10's structures the four shares were 4, 8, 50 and 52% in HSE06-D3(BJ); 11, 10, 39 and 46% in rev-vdW-DF2; 43, 42, 41 and 53% in RPBE; 4, 5, 35 and 24% in ωB97M-V.", "Energies are electronic ones, extrapolated to no smearing, with no zero-point, thermal or entropy terms and no spin–orbit coupling. They hold for this slab and coverage, and the slab's size wasn't varied for this case.", "These are differences between minima. No barrier was calculated, nor any decomposition of the ligands, and each gas is the one written molecule, though some would condense or form larger ones."], "values": [{"quantity": "energy to take up the last ligand", "definition": "[the starting surface] + TMEDA → [the surface with 1 TMEDA on its Y atom]", "eV": {"r²SCAN+rVV10": -1.14, "HSE06-D3(BJ)": -1.14, "rev-vdW-DF2": -0.87, "RPBE": 0.59, "ωB97M-V": -1.21}, "agreement": "The 4 methods with dispersion agree on the sign, and span 0.34 eV, or 30% of r²SCAN+rVV10's value. RPBE, without dispersion, has the opposite sign to r²SCAN+rVV10."}, {"quantity": "energy for the atom to leave with its ligands", "definition": "[the surface with 1 TMEDA on its Y atom] → [the surface without its Y atom and 3 F] + YF₃(TMEDA)", "eV": {"r²SCAN+rVV10": 7.37, "HSE06-D3(BJ)": 7.24, "rev-vdW-DF2": 6.4, "RPBE": 3.74, "ωB97M-V": 7.74}, "agreement": "The 4 methods with dispersion agree on the sign, and span 1.34 eV, or 18% of r²SCAN+rVV10's value. RPBE, without dispersion, has the same sign as r²SCAN+rVV10."}, {"quantity": "energy for the atom to leave as its plain halide", "definition": "[the starting surface] → [the surface without its Y atom and 3 F] + YF₃", "eV": {"r²SCAN+rVV10": 8.57, "HSE06-D3(BJ)": 8.31, "rev-vdW-DF2": 7.67, "RPBE": 5.84, "ωB97M-V": 8.84}, "agreement": "The 4 methods with dispersion agree on the sign, and span 1.17 eV, or 14% of r²SCAN+rVV10's value. RPBE, without dispersion, has the same sign as r²SCAN+rVV10."}, {"quantity": "energy of the whole removal from this site", "definition": "[the starting surface] + TMEDA → [the surface without its Y atom and 3 F] + YF₃(TMEDA)", "eV": {"r²SCAN+rVV10": 6.23, "HSE06-D3(BJ)": 6.1, "rev-vdW-DF2": 5.53, "RPBE": 4.33, "ωB97M-V": 6.53}, "agreement": "The 4 methods with dispersion agree on the sign, and span 1.00 eV, or 16% of r²SCAN+rVV10's value. RPBE, without dispersion, has the same sign as r²SCAN+rVV10."}], "states": {"about": "All of these are r²SCAN+rVV10's, unless a key names another method. An atom's number is its place in the cell, and a bonded neighbour is any atom within about 1.3 times the sum of the covalent radii. A slab's gap and edges are those of the whole thin slab at its k-points, surface states and underside included, so they aren't the material's own. Where a molecule has no bound empty level, its LUMO is a state of its box. The dipole is the whole cell's, and is positive where its positive end is on top. Numbers differ from state to state. Positions are those of the reacting atom, its ligands and their bonded neighbours, or of the atoms around a vacancy, with the vacuum along +z.", "each": [{"state": "the starting surface", "formula": "Y₄₈O₆₆F₁₂", "bonded_neighbours_Å": {"Y102": "O86 2.19, O85 2.19, O84 2.19, F121 2.33, F123 2.33, F122 2.33"}, "bonds_that_tie_it_to_the_surface_Å": {"Y102": [2.19, 2.19, 2.19, 2.33, 2.33, 2.33]}, "bader_charges_e": {"Y102": 2.26}, "gap_eV": {"r²SCAN+rVV10": 4.25, "HSE06-D3(BJ)": 5.17}, "band_edges_from_the_vacuum_eV": {"r²SCAN+rVV10": {"highest_filled": -6.06, "lowest_empty": -1.8}, "HSE06-D3(BJ)": {"highest_filled": -6.75, "lowest_empty": -1.59}}, "dipole_e_Å": 0.07, "positions_Å": "O84 9.13 14.06 12.33; O85 7.61 10.98 12.33; O86 5.71 13.84 12.33; Y102 7.48 12.96 13.26; F121 7.43 14.99 14.40; F122 9.27 11.99 14.40; F123 5.75 11.90 14.40"}, {"state": "the surface with 1 TMEDA on its Y atom", "formula": "Y₄₈C₆H₁₆N₂O₆₆F₁₂", "other_starts_relaxed_by_dft_lie_higher_by_eV": [0.0, 0.25], "bonded_neighbours_Å": {"Y102": "O84 2.22, O85 2.22, O86 2.23, F121 2.33, F123 2.37, F122 2.37, N132 2.81"}, "bonds_that_tie_it_to_the_surface_Å": {"Y102": [2.22, 2.22, 2.23, 2.33, 2.37, 2.37]}, "ligands'_bonds_to_metal_atoms_Å": ["TMEDA: N127–Y111 2.85, N132–Y102 2.81"], "rise_from_its_starting_place_Å": 0.17, "bader_charges_e": {"Y102": 2.26, "N127": -1.05, "N132": -1.02, "sum over the ligands": 0.06}, "gap_eV": {"r²SCAN+rVV10": 4.2, "HSE06-D3(BJ)": 5.1}, "band_edges_from_the_vacuum_eV": {"r²SCAN+rVV10": {"highest_filled": -5.42, "lowest_empty": -1.22}, "HSE06-D3(BJ)": {"highest_filled": -6.1, "lowest_empty": -1.0}}, "dipole_e_Å": 0.74, "positions_Å": "O84 9.12 14.04 12.40; O85 7.59 11.00 12.37; O86 5.73 13.83 12.36; Y102 7.48 12.95 13.42; Y111 9.43 16.06 13.66; F121 7.36 15.08 14.38; F122 9.40 11.92 14.34; F123 5.64 11.82 14.38; N127 9.36 16.12 16.50; C128 10.70 15.81 17.03; C129 8.96 17.44 17.02; C130 8.36 15.16 17.01; C131 8.68 13.71 16.67; N132 7.53 12.88 16.23; C133 7.78 11.49 16.66; C134 6.25 13.29 16.82; H135 11.39 16.60 16.72; H136 10.69 15.77 18.13; H137 11.06 14.87 16.62; H138 9.67 18.19 16.71; H139 8.91 17.42 18.12; H140 7.98 17.71 16.63; H141 7.41 15.46 16.59; H142 8.29 15.28 18.11; H143 9.14 13.23 17.55; H144 9.43 13.67 15.88; H145 7.06 10.82 16.18; H146 8.79 11.20 16.38; H147 7.68 11.39 17.75; H148 6.33 13.46 17.91; H149 5.87 14.20 16.35; H150 5.52 12.50 16.66"}, {"state": "TMEDA", "formula": "C₆H₁₆N₂", "bader_charges_e": {"N6": -1.03}}, {"state": "the surface without its Y atom and 3 F", "formula": "Y₄₇O₆₆F₉", "other_starts_relaxed_by_dft_lie_higher_by_eV": [0.17, 0.38, 0.61], "bonded_neighbours_Å": {"O85": "Y109 2.07, Y61 2.15, Y99 2.30", "O84": "Y110 2.07, Y59 2.15, Y100 2.30", "O86": "Y108 2.07, Y60 2.15, Y101 2.31", "F121": "Y109 2.23, Y100 2.24", "F122": "Y108 2.23, Y99 2.24", "F120": "Y110 2.23, Y101 2.24", "Y110": "O84 2.07, O117 2.23, O88 2.24, O92 2.28, F120 2.23", "Y108": "O86 2.07, O119 2.23, O89 2.23, O90 2.28, F122 2.23"}, "gap_eV": {"r²SCAN+rVV10": 3.64, "HSE06-D3(BJ)": 4.48}, "dipole_e_Å": 0.29, "positions_Å": "O84 9.35 14.15 12.23; O85 7.58 10.74 12.23; O86 5.52 13.98 12.23; Y108 4.05 13.18 13.46; Y110 9.39 15.81 13.46; F120 7.50 15.48 14.60; F121 9.66 11.68 14.60; F122 5.29 11.71 14.60"}, {"state": "YF₃(TMEDA)", "formula": "YC₆H₁₆N₂F₃", "bonded_neighbours_Å": {"Y1": "F3 2.04, F4 2.04, F2 2.04, N10 2.53, N5 2.56"}, "bader_charges_e": {"Y1": 2.27, "F2": -0.8, "F3": -0.8, "F4": -0.8, "N5": -1.08, "N10": -1.09}, "homo_lumo_gap_eV": {"r²SCAN+rVV10": 6.25, "HSE06-D3(BJ)": 6.73}, "positions_Å": "Y1 7.12 8.08 9.91; F2 6.04 7.70 8.22; F3 8.20 6.48 10.57; F4 6.03 9.10 11.29; N5 8.77 8.86 8.12; C6 9.22 7.52 7.68; C7 8.13 9.54 6.98; C8 9.89 9.65 8.64; C9 10.17 9.32 10.10; N10 8.96 9.49 10.92; C11 8.55 10.90 11.03; C12 9.18 8.95 12.27; H13 9.94 7.61 6.85; H14 9.69 6.99 8.51; H15 8.36 6.95 7.35; H16 7.76 10.52 7.30; H17 7.29 8.94 6.64; H18 8.85 9.69 6.16; H19 9.64 10.70 8.54; H20 10.80 9.48 8.05; H21 10.99 9.95 10.47; H22 10.48 8.28 10.20; H23 7.67 10.95 11.66; H24 9.35 11.52 11.45; H25 8.29 11.30 10.05; H26 9.98 9.49 12.79; H27 8.26 9.04 12.84; H28 9.45 7.89 12.20"}, {"state": "YF₃", "formula": "YF₃", "bonded_neighbours_Å": {"Y1": "F2 1.99, F4 1.99, F3 1.99"}, "bader_charges_e": {"Y1": 2.32, "F4": -0.77}}]}, "run_times": ["r²SCAN+rVV10 relaxation in our DFT code, with the learned potential PET-MAD choosing the steps, 10 runs (122 to 150 atoms): 54 to 209 s each on 16 vCPUs (AMD EPYC, AMD EPYC 9755, Intel Xeon).", "r²SCAN+rVV10 single point in our DFT code, with a search for lower electronic states, 10 runs (122 to 150 atoms): 121 to 368 s each on 16 vCPUs (AMD EPYC, AMD EPYC 9755, Intel Xeon, Intel Xeon 6975P-C).", "search for low forms with the learned potential PET-MAD and D3(BJ), 5 runs (122 to 150 atoms): 1,302 to 3,106 s each on 16 vCPUs (AMD EPYC, Intel Xeon).", "search for low forms with the learned potential PET-MAD and D3(BJ) (126 atoms): 2,419 s on 32 vCPUs (AMD EPYC).", "rev-vdW-DF2 single point in our DFT code, with a search for lower electronic states, 3 runs (122 to 150 atoms): 57 to 161 s each on 16 vCPUs (AMD EPYC, AMD EPYC 9755, Intel Xeon 6975P-C).", "RPBE single point in our DFT code, with a search for lower electronic states, 3 runs (122 to 150 atoms): 89 to 110 s each on 16 vCPUs (AMD EPYC 9755, Intel Xeon, Intel Xeon 6975P-C).", "HSE06-D3(BJ) single point in our DFT code, with a search for lower electronic states (126 atoms): 28 s on one H200.", "ωB97M-V single point in our DFT code, with a search for lower electronic states (126 atoms): 46 s on one H200.", "HSE06-D3(BJ) single point in our DFT code, with a search for lower electronic states (150 atoms): 1,444 s on 16 vCPUs (Intel Xeon).", "a run of our DFT code that needed more memory (150 atoms): 930 s on 16 vCPUs (Intel Xeon).", "ωB97M-V single point in our DFT code, with a search for lower electronic states, 2 runs (122 to 150 atoms): 58 to 63 s each on one H100.", "search for a molecule's low forms with the learned potential OrbMol-v2, 3 runs (4 to 28 atoms): 13 to 103 s each on 8 vCPUs (AMD EPYC, Intel Xeon).", "r²SCAN+rVV10 relaxation of a molecule in our DFT code, with the learned potential OrbMol-v2 choosing the steps, 3 runs (4 to 28 atoms): 16 to 70 s each on 16 vCPUs (AMD EPYC, Intel Xeon).", "r²SCAN+rVV10 single point of a molecule in our DFT code, with a search for lower electronic states, 2 runs (4 to 24 atoms): 41 to 62 s each on 8 vCPUs (AMD EPYC).", "rev-vdW-DF2 single point of a molecule in our DFT code, with a search for lower electronic states, 2 runs (4 to 24 atoms): 20 to 32 s each on 8 vCPUs (AMD EPYC).", "RPBE single point of a molecule in our DFT code, with a search for lower electronic states, 2 runs (4 to 24 atoms): 12 to 18 s each on 8 vCPUs (AMD EPYC).", "HSE06-D3(BJ) single point of a molecule in our DFT code, with a search for lower electronic states (24 atoms): 14 s on one H200.", "ωB97M-V single point of a molecule in our DFT code, with a search for lower electronic states (24 atoms): 26 s on one H200.", "HSE06-D3(BJ) single point in our DFT code, with a search for lower electronic states (122 atoms): 22 s on one H100.", "r²SCAN+rVV10 single point of a molecule in our DFT code, with a search for lower electronic states (28 atoms): 62 s on 16 vCPUs (AMD EPYC).", "rev-vdW-DF2 single point of a molecule in our DFT code, with a search for lower electronic states (28 atoms): 60 s on 16 vCPUs (Intel Xeon).", "RPBE single point of a molecule in our DFT code, with a search for lower electronic states (28 atoms): 33 s on 16 vCPUs (AMD EPYC).", "HSE06-D3(BJ) single point of a molecule in our DFT code, with a search for lower electronic states (28 atoms): 11 s on one H100.", "ωB97M-V single point of a molecule in our DFT code, with a search for lower electronic states (28 atoms): 20 s on one H100.", "HSE06-D3(BJ) single point of a molecule in our DFT code, with a search for lower electronic states (4 atoms): 25 s on 8 vCPUs (AMD EPYC).", "ωB97M-V single point of a molecule in our DFT code, with a search for lower electronic states (4 atoms): 103 s on 8 vCPUs (AMD EPYC)."]}